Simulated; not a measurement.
{"formula": "AgAlTeSe", "space_group": "I2_12_12_1", "property": "point defect", "of": {"defect": "N on Se's site"}, "method": {"name": "r²SCAN+rVV10 supercell at one k-point, searched from several starting structures in PBEsol, corrected for its size, and set against HSE06's band edges", "program": "VASP 6.6.1, with our DFT code for the band edges and the permittivity, and pydefect 0.10.1 for the correction", "known_error": "Twenty-four acceptors' levels were 0.26 eV from measured ones on average, and mostly too deep; formation energies were 0.5 eV off for Schottky and Frenkel pairs, nearly all in halides, and a like calculation of neutral oxygen vacancies was 0.8 eV off."}, "notes": ["Charges from +1 to −1 were calculated, in a supercell of 48 atoms whose images lie 11.4 Å apart. There, at one mean-value k-point, away from Γ, VASP relaxed seven defect structures with PBEsol, and then, with r²SCAN+rVV10, the best at each charge that the defect held. A relaxation stops, often at its first step in the second functional, once it is predicted to gain under 4 meV more in the first or 8 meV in the second, and that gain is counted. One that runs out of steps may have up to 50 meV left. The size correction (after Kumagai and Oba) uses a static permittivity of 8.8 to 9.2 by axis.", "N₂ is taken as no richer than at 1000 K and 1 bar, and all else is at 0 K.", "The remaining notes are on the crystal's structure and ground state.", "r²SCAN+rVV10 puts Cu's and Ag's filled d levels too high, so such a compound's gap is typically 0.6 to 1.1 eV too narrow, and can close.", "With spin–orbit coupling a gap in r²SCAN+rVV10 is usually too narrow, so it needn't be nearer the real one than the gap without."], "caution": "Some of these results are doubtful; see the notes after them.", "values": {"host_band_gap_eV": 2.07, "stable_charges": [0, -1], "transition_levels": [{"charges": "0/-1", "above_valence_band_eV": 0.16, "below_conduction_band_eV": 1.91, "kind": "probably a shallow acceptor"}], "formation_energy_with_fermi_level_at_valence_band_top_eV": {"0": 3.24, "-1": 3.4}, "formation_energy_with_fermi_level_in_mid_gap_eV": 2.37, "growth_for_these_energies": {"favours_the_defect": "most", "chemical_potentials_from_elements_at_0_K_eV": {"N": -1.89, "Se": -0.68}, "in_equilibrium_with": ["the phases into which the crystal would decompose, in its place", "elemental Te", "solid AgAlTe₂ from the Materials Project", "solid Ag₂Te from our own calculations", "solid Al₂Se₃ (structure by analogy)", "solid AlN from the Materials Project"]}, "unpaired_electrons": {"0": 1, "-1": 0}}, "structure": {"cell": {"a": 6.078, "b": 6.281, "c": 11.382}, "sites": [["Ag", "4c", 0, 0.25, 0.1107], ["Al", "4c", 0, 0.25, 0.6164], ["Te", "4a", 0.7328, 0, 0.25], ["Se", "4b", 0.25, 0.9593, 0]], "relaxed_in": "r²SCAN+rVV10", "starting_structure": "a calculated one, made by putting other elements into a structure from the Materials Project or the Crystallography Open Database and relaxing it with the learned potential PET-OMat"}, "ground_state": {"method": "r²SCAN+rVV10", "program": "our DFT code", "energy_above_hull_meV_per_atom": 27, "magnetic_order": "none"}, "notes_on_the_results": {"notes": ["Aligned by the mean electrostatic potential, HSE06's valence-band top lies 0.36 eV below r²SCAN+rVV10's, and its conduction-band bottom 0.14 eV above r²SCAN+rVV10's, whose gap is 1.57 eV with the supercell's settings. These values leave out spin–orbit coupling, which narrows the ground state's gap by 0.14 eV. Unless it is said below, a deep level stays put while those edges move, so its depth changes by that edge's shift.", "At a charge of 0 the hole has a wide orbital made of the band's own states, so that hole's energy is counted from the valence-band top, and moves with it from r²SCAN to HSE06.", "At a charge of −1, it has 2 Al at 1.81 Å and 2 Ag at 2.24 Å, where Se had 2 Al at 2.41 Å and 2 Ag at 2.69 Å, and lies 0.5 Å off the site, and 2 Ag atoms have moved 1.0 Å towards the defect's site. At a charge of 0, with one unpaired electron and 42% of the atoms' spin on one N, two Ag and four Te, it has 2 Al at 1.82 Å and 2 Ag at 2.23 Å, where Se had 2 Al at 2.41 Å and 2 Ag at 2.69 Å, and lies 0.5 Å off the site, and 2 Ag atoms have moved 0.9 Å towards the defect's site.", "These energies put the crystal 27 meV per atom above its competing phases of other formulas, which is within the functional's error, so it is taken as level with them, which narrows the chemical potentials' range or fixes them.", "The following capture's numbers are only for information, and aren't settled, since a carrier has a wide orbital, which so small a cell confines. At a charge of 0 the defect can capture an electron from the conduction-band bottom, which frees 1.91 eV. The atoms then move, by 1.4 amu^½ Å in mass-weighted distance, and give 0.08 eV to phonons, so the emission peaks at 1.82 eV. Of that relaxation, 0.05 eV is the correction for the cell's size, mostly for the ions' polarisation beyond it. The motion and its forces are only those within the cell. They relax too little within the cell for the phonons' energy to be told from noise, but by a classical estimate the band is 0.15 eV wide at half its height at 300 K. As it came, that energy is 34 meV, for a Huang–Rhys factor of 2.4, which is only for information. The two states' parabolas cross 10.0 eV up, which is the classical barrier to capture without light. Any error in HSE06's gap passes into these energies.", "At a charge of +1 at least one starting structure didn't settle, or rearranged the whole cell, and is left out.", "With the Fermi level at the valence-band top, the formation energy is 3.38 eV at a charge of +1. By these runs that charge is never stable, and in a larger cell the defect may not keep it.", "The level (0/−1) is probably shallow, since nearly all of its depth is the correction for the cell's size. Only the nearest neighbours are listed, so longer bonds may be left out."]}, "run_times": {"this_property": ["Our DFT code, r²SCAN single point, 2 runs (8 atoms): 12 s (48 k-points) and 19 s (180 k-points) on 4 vCPUs (AMD EPYC).", "Our DFT code, r²SCAN single point with band energies, 2 runs (8 atoms, 48 k-points): 9 s (bands at 4 k-points) and 21 s (bands at 76 k-points) on 4 vCPUs (AMD EPYC).", "Our DFT code, HSE06 single point with band energies (8 atoms, 48 k-points, bands at 2 k-points): 57 s on 16 vCPUs (AMD EPYC).", "Our DFT code, r²SCAN single point with band energies (8 atoms, 5×5×5 k-mesh, bands at 4 k-points): 12 s on 4 vCPUs (AMD EPYC).", "Our DFT code, r²SCAN DFPT Γ-point phonons, permittivity and Born charges with their ground state (8 atoms, 72 k-points, 6×6×6 k-mesh for the density and further k-points of its own for the field's response): 56 s on 16 vCPUs (AMD EPYC).", "pydefect, finite-size charge corrections, 9 runs: 2 to 3 s each on 4 vCPUs (Intel Xeon), summing to 22 s.", "Its runs, timed or not, include those on the perfect crystal, and any on an element, but not those behind its hull of competing phases."]}}